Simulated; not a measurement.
{"formula": "CsCeSeS", "space_group": "P-6m2", "property": "band gap", "method": {"name": "HSE06, without phonons or spin–orbit coupling", "program": "dft", "known_error": "We have no test on such magnets, and in our tests on 44 magnetic insulators of 3d metals HSE06 missed the measured gap by 0.7 eV on average."}, "notes": ["The remaining notes are on the crystal's structure and ground state.", "r²SCAN leaves the 4f electron of trivalent Ce at the Fermi level, which can make an insulator a metal. A partly filled 4f shell has several states in r²SCAN, and a calculation can end in one that is up to 0.1 eV per atom above the lowest.", "r²SCAN+rVV10 can choose the wrong magnetic order, or give one to a crystal that really has none."], "caution": "The crystal's structure or ground state is in some doubt; see the notes after the results.", "structure": {"cell": {"a": 4.326, "c": 16.322}, "sites": [["Cs", "1a", 0, 0, 0], ["Cs", "1d", "1/3", "2/3", 0.5], ["Ce", "2i", "2/3", "1/3", 0.2422], ["Se", "2g", 0, 0, 0.3425], ["S", "2h", "1/3", "2/3", 0.1525]], "relaxed_in": "r²SCAN+rVV10", "starting_structure": "a calculated one from the Open Quantum Materials Database"}, "values": {"band_gap_eV": 2.96, "gap_type": "direct", "valence_top_at": "M", "conduction_bottom_at": "M", "least_direct_gap_eV": 2.96}, "ground_state": {"method": "r²SCAN+rVV10", "program": "dft", "energy_above_hull_meV_per_atom": 3, "band_gap_eV": 0.79, "magnetic_order": "ferromagnetic", "kind_of_order_is_decided_in_this_method": false}, "notes_on_the_results": {"notes": ["Both edges belong to the majority spin.", "The valence bands are as high at K, to within 0.01 eV.", "The remaining notes are on the crystal's structure and ground state.", "The magnetic order is undecided, since the lowest states are too close to rank with confidence.", "The gap depends on the order: in r²SCAN+rVV10 and on the same k-points, another state, with opposed spins and no net moment, has a gap that is 0.08 eV wider."]}, "run_times": {"this_property": ["HSE06 single point with band energies (8 atoms, 50 k-points, bands at 4 k-points, spin-polarised): 3.2 min on 16 vCPUs (Intel Xeon)."]}}